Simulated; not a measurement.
{"formula": "AgZnPO4", "space_group": "P2_1", "property": "point defect", "of": {"defect": "Li on Zn's site", "site": ["Zn", "2a", 0.4785, 0.6879, 0.171]}, "method": {"name": "HSE06 supercell at one k-point, with the atoms held where r²SCAN left them after a search in PBEsol, and corrected for its size", "program": "VASP 6.6.1, with our DFT code for the band gap and the permittivities, and pydefect 0.10.1 for the correction", "known_error": "Only two deep acceptors' levels were checked, which were 0.06 and 0.13 eV deeper than measured; it binds localised holes less deeply than our study in r²SCAN, by up to 2 eV in the widest gaps."}, "notes": ["The remaining notes are on the crystal's structure and ground state.", "r²SCAN puts Cu's and Ag's filled d levels too high, so such a compound's gap is typically 0.8 to 1.5 eV too narrow, and can close."], "caution": "Some of these results are doubtful; see the notes after them.", "values": {"stable_charges": null, "transition_levels": null}, "structure": {"cell": {"a": 5.009, "b": 8.322, "c": 8.889, "beta": 90.42}, "sites": [["Ag", "2a", 0.0392, 0, -0.0018], ["Ag", "2a", 0.459, 0.0055, 0.5073], ["Zn", "2a", 0.0555, 0.6927, 0.6689], ["Zn", "2a", 0.4785, 0.6879, 0.171], ["P", "2a", 0.0211, 0.3098, 0.6652], ["P", "2a", 0.4368, 0.2979, 0.1655], ["O", "2a", 0.1574, 0.7789, 0.474], ["O", "2a", 0.1641, 0.8195, 0.1967], ["O", "2a", 0.1734, 0.4703, 0.6519], ["O", "2a", 0.2301, 0.1745, 0.6821], ["O", "2a", 0.2565, 0.798, 0.8266], ["O", "2a", 0.3243, 0.2101, 0.3039], ["O", "2a", 0.3289, 0.4717, 0.163], ["O", "2a", 0.3403, 0.2139, 0.0199]], "relaxed_in": "r²SCAN", "starting_structure": "a calculated one from the Alexandria database"}, "ground_state": {"method": "r²SCAN", "program": "our DFT code", "energy_above_hull_meV_per_atom": 9, "magnetic_order": "none"}, "notes_on_the_results": {"notes": ["Charges from +1 to −1 were calculated, in a supercell of 56 atoms whose images lie 9.7 Å apart. There, at one mean-value k-point, away from Γ, VASP relaxed ten defect structures with PBEsol, and then, with r²SCAN, the best at each charge that the defect held. A relaxation stops, often at its first step in the second functional, once it is predicted to gain under 4 meV more in the first or 8 meV in the second, and that gain is counted. One that runs out of steps may have up to 50 meV left. The size correction (after Kumagai and Oba) uses a static permittivity of 8.0 to 8.6 by axis. Of two sites it is on the one that is lowest at a charge of −1, by 0.08 eV in PBEsol. Its other charges were started only there, and on another site its levels may differ.", "VASP then ran HSE06 on three of the defect's structures and on the perfect cell, with the atoms held. Those are the states that were stable in r²SCAN or might become so, and the hybrid hasn't tested any other charge. The valence-band top is the perfect cell's highest level, moved by r²SCAN's step from its k-point to the true top, and the gap of 3.9 eV is HSE06's by our DFT code.", "Its levels in HSE06 aren't settled, since not every run finished soundly.", "Counting from the valence-band top, the study from r²SCAN's energies, in the same gap, has (0/−1) at 1.73 eV. That study's energy at a charge of 0 isn't plain r²SCAN's, whose self-interaction tends to spread a carrier. The trapped hole's energy is taken from its orbital, as calculated in the same structure without that carrier.", "These further numbers aren't settled. By HSE06's own states, at 0 and −1, (0/−1) lies 0.84 eV above the valence-band top.", "The remaining notes are on the crystal's structure and ground state.", "The crystal lies 9 meV per atom above another structure of this formula, a measured one (COD 2228075) in space group P2_1/c."]}, "run_times": {"this_property": ["Our DFT code, r²SCAN single point (28 atoms, 24 k-points): 37 s on 4 vCPUs (Intel Xeon).", "Our DFT code, HSE06 single point with band energies (28 atoms, 45 k-points, bands at 4 k-points): 10 min on 16 vCPUs (Intel Xeon).", "Our DFT code, r²SCAN single point with band energies (28 atoms, 54 k-points, bands at 4 k-points): 16 s on 16 vCPUs (Intel Xeon).", "Our DFT code, r²SCAN DFPT Γ-point phonons, permittivity and Born charges with their ground state (28 atoms, 54 k-points, further k-points of its own for the field's response): 5.4 min on 16 vCPUs (Intel Xeon).", "pydefect, finite-size charge corrections, 17 runs: 2 to 3 s each on 4 vCPUs, summing to 38 s.", "Its runs, timed or not, include those on the perfect crystal, and the semilocal search for the defect's structures."]}}